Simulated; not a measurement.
{"formula": "Sr6RhIr", "space_group": "C2/m", "property": "relaxed structure and formation energy", "method": {"name": "r²SCAN+rVV10", "program": "our DFT code", "known_error": "On layered crystals in our tests, it missed measured formation enthalpies by 0.08 eV per atom and volumes by 1.9% on average. Its competing phases and elements may have used any of our builds. Put on one zero, their energies agreed within 0.13 meV per atom in nine of ten, but about one magnetic run in fifty ended in another state."}, "notes": ["A learned potential took the relaxation's first steps, and DFT finished it. No distortion of lower symmetry was looked for, except any that an order of spins or orbitals brings, so the crystal may be unstable against one.", "The values with spin–orbit coupling rest on a further run, with no atom moved. All the others leave it out. In our tests on six compounds, our DFT code and VASP differed by 0.01 eV per atom on average in the coupling's effect on the formation energy.", "The hull is built from a list of measured and predicted phases of these elements, in the same method. Most of those were relaxed by a learned potential and then loosely by DFT, which in a few left the potential's cell as it was.", "In our tests the cohesive energies of 22 transition metals missed by 0.4 eV per atom on average, and a compound carries its elements' errors in proportion.", "The states at the Fermi level are averaged over about 0.1 eV.", "A label such as Sr1 counts that element's sites, in the structure's order.", "The formation energy is relative to fcc Sr (ferromagnetic in r²SCAN+rVV10, unlike the real metal; the moments lower that metal by about 8 meV per Sr atom), fcc Rh and fcc Ir."], "caution": "Some of these results are doubtful; see the notes after them.", "structure": {"cell": {"a": 7.348, "b": 12.671, "c": 7.344, "beta": 107.07}, "sites": [["Sr", "4i", 0.2501, 0, 0.7479], ["Sr", "8j", 0.2476, 0.3453, 0.7501], ["Rh", "2a", 0, 0, 0], ["Ir", "2d", 0, 0.5, 0.5]], "relaxed_in": "r²SCAN+rVV10", "before_relaxation": {"source": "a calculated one from the Alexandria database", "space_group": "C2/m", "cell": {"a": 7.411, "b": 12.7, "c": 7.411, "beta": 107.16}, "sites": [["Sr", "4i", 0.2502, 0, 0.7477], ["Sr", "8j", 0.2475, 0.3442, 0.7499], ["Rh", "2a", 0, 0, 0], ["Ir", "2d", 0, 0.5, 0.5]]}}, "values": {"formation_energy_eV_per_atom": -0.116, "energy_above_hull_meV_per_atom": 59, "cohesive_energy_eV_per_atom": 3.25, "band_gap_eV": 0.0, "states_at_fermi_level_per_eV_per_atom": 0.61, "unenhanced_sommerfeld_coefficient_mJ_per_K2_per_mol_of_atoms": 1.43, "density_g_per_cm3": 4.17, "volume_Å3_per_atom": 40.86, "magnetic_order": "none", "formation_energy_with_spin_orbit_eV_per_atom": -0.098, "band_gap_with_spin_orbit_eV": 0.0, "states_at_fermi_level_with_spin_orbit_per_eV_per_atom": 0.61, "dimensions_of_bonding": 2, "is_polar": false, "nearest_neighbours_Å": {"Sr–Ir": 2.93, "Sr–Rh": 2.94}, "neighbours": {"Sr1": "1 Ir at 2.94 Å and 1 Rh at 2.97 Å (Ir–Sr–Rh 180°)", "Sr2": "1 Ir at 2.93 Å and 1 Rh at 2.94 Å (Ir–Sr–Rh 96°)", "Rh": "6 Sr (4 at 2.94 and 2 at 2.97 Å) [octahedron, angles 84 to 96°]", "Ir": "6 Sr (4 at 2.93 and 2 at 2.94 Å) [octahedron, angles 84 to 96°]"}, "shortest_distances_of_other_pairs_Å": {"Sr–Sr": 3.92}, "lowest_mixture_of_other_formulas": [{"formula": "Sr6Rh", "space_group": "Pnma", "share_of_atoms": 0.625, "formation_energy_eV_per_atom": -0.127, "structure_is_from": "Alexandria"}, {"formula": "SrIr", "space_group": "P6_3/mmc", "share_of_atoms": 0.25, "formation_energy_eV_per_atom": -0.297, "structure_is_by_analogy": true}, {"formula": "Sr5Rh2", "space_group": "C2/c", "share_of_atoms": 0.125, "formation_energy_eV_per_atom": -0.172, "structure_is_from": "Alexandria"}], "energy_above_that_mixture_meV_per_atom": 59}, "notes_on_the_results": {"notes": ["The strongest bonds, judged by their lengths, form layers, and the shortest contact between those is Sr–Sr at 4.37 Å.", "Another structure of this formula, one from OQMD in space group Amm2, lies 28 meV per atom below the crystal. That structure has a formation energy of −0.145 eV per atom and 36.1 Å³ per atom, and is listed with 8 atoms in its primitive cell. On its own mesh of k-points, that structure's gap is zero in r²SCAN+rVV10.", "Weak moments appear on a coarse mesh of k-points, but not on the finest.", "The Sr–Sr contact of 4.37 Å isn't counted as a bond, but is at most 5% longer than the bonds in Sr metal, so the crystal's bonding may well be three-dimensional after all."]}, "run_times": {"relaxation_and_ground_state": ["The learned potential PET-MAD, first guess at the structure, which DFT may not use (8 atoms): 12 s on 4 vCPUs (AMD EPYC).", "Our DFT code, r²SCAN+rVV10 single point, 2 runs (8 atoms): 23 s (96 k-points, light settings) and 37 s (3×3×3 k-mesh, spin-polarised) on 4 vCPUs.", "Our DFT code, r²SCAN+rVV10 single point, 2 runs (8 atoms, 96 k-points, spin-polarised, light settings): 11 to 20 s each on 16 vCPUs (Intel Xeon).", "Our DFT code, r²SCAN+rVV10 relaxation, 3 runs (8 atoms, spin-polarised, 4 steps): from 37 s to 56 s (both of those: 288 k-points) on 16 vCPUs, summing to 2.2 min.", "Our DFT code, r²SCAN+rVV10 single point with band energies (8 atoms, 135 k-points, bands at 209 k-points): 19 s on 16 vCPUs (Intel Xeon).", "Our DFT code, r²SCAN+rVV10 single point with density of states (8 atoms, 63 k-points, 504-point k-mesh for the density of states): 43 s on 16 vCPUs (Intel Xeon).", "Our DFT code, r²SCAN+rVV10+SOC single point with density of states (8 atoms, 63 k-points, 504-point k-mesh for the density of states): 83 s on 16 vCPUs (Intel Xeon).", "Together these used 87 vCPU-minutes."]}}